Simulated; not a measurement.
{"formula": "Cs2Zn(SO4)2·6H2O", "space_group": "P2_1/c", "property": "elastic stiffness", "method": {"name": "r²SCAN, from the stresses under strains of about 1% with the atoms relaxed, at 0 K", "program": "dft", "known_error": "In our tests of r²SCAN on semiconductors and insulators without moments, the bulk modulus was typically 6% from the measured one (167 crystals), and the shear modulus 4%, mostly too high (57)."}, "notes": ["The constants are the independent ones, in Voigt's notation, with x along a and y in the plane of a and b.", "The first three moduli are a polycrystal's, as Hill's means of Reuss's and Voigt's bounds, and they give the sound speeds and the Debye temperature. The hydrostatic bulk modulus is a single crystal's, in the limit of zero pressure. The minimum conductivity is Cahill's estimate of what vibrations alone would carry in the same solid fully disordered, at high temperature, and isn't the crystal's.", "An elastically stable crystal can still have unstable vibrations.", "The remaining notes are on the crystal's structure and ground state.", "The gap in r²SCAN is typically 20 to 30% too narrow, by our tests."], "structure": {"cell": {"a": 6.37, "b": 12.784, "c": 9.281, "beta": 106.84}, "sites": [["Cs", "4e", 0.355, 0.1449, 0.6291], ["Zn", "2a", 0, 0, 0], ["H", "4e", 0.0163, 0.6826, 0.6529], ["H", "4e", 0.0741, 0.5962, 0.7773], ["H", "4e", 0.0875, 0.1294, 0.2354], ["H", "4e", 0.3176, 0.0991, 0.2092], ["H", "4e", 0.3083, 0.6392, 0.5235], ["H", "4e", 0.3329, 0.5603, 0.4026], ["S", "4e", 0.2588, 0.6455, 0.1047], ["O", "4e", 0.0105, 0.1089, 0.8278], ["O", "4e", 0.0579, 0.6817, 0.1413], ["O", "4e", 0.1615, 0.1127, 0.1593], ["O", "4e", 0.1995, 0.5788, 0.9689], ["O", "4e", 0.294, 0.5644, 0.4972], ["O", "4e", 0.3865, 0.7373, 0.0811], ["O", "4e", 0.3972, 0.5833, 0.2331]], "relaxed_in": "r²SCAN", "starting_structure": "a measured one from the Crystallography Open Database"}, "values": {"bulk_modulus_GPa": 27.3, "shear_modulus_GPa": 9.5, "young_modulus_GPa": 25.5, "poisson_ratio": 0.34, "elastically_stable": true, "elastic_constants_GPa": {"C11": 41.3, "C12": 20.0, "C13": 24.4, "C22": 46.9, "C23": 15.2, "C33": 41.8, "C44": 8.5, "C55": 14.1, "C66": 5.4, "C15": -6.6, "C25": 0.7, "C35": -4.2, "C46": -0.1}, "density_g_per_cm3": 2.9, "hydrostatic_bulk_modulus_GPa": 26.8, "bulk_modulus_bounds_GPa": [26.8, 27.7], "shear_modulus_bounds_GPa": [8.7, 10.3], "universal_anisotropy_index": 0.96, "bulk_over_shear_modulus": 2.87, "young_moduli_along_x_y_z_GPa": [22.4, 35.6, 27.0], "linear_compressibilities_along_x_y_z_per_TPa": [12.0, 11.7, 13.6], "longitudinal_sound_speed_km_per_s": 3.71, "transverse_sound_speed_km_per_s": 1.81, "mean_sound_speed_km_per_s": 2.03, "debye_temperature_K": 267, "minimum_lattice_thermal_conductivity_W_per_m_K": 0.79}, "measured": ["Measured: density 2.8753 g/cm³ (293 K)."], "ground_state": {"method": "r²SCAN", "program": "dft", "energy_above_hull_meV_per_atom": 0, "magnetic_order": "none"}, "run_times": {"this_property": ["r²SCAN relaxation in a fixed cell for the elastic constants, 9 runs (62 atoms, 36 k-points): from 31 s to 78 s (both of those: 6 steps) on 16 vCPUs, summing to 7.8 min."]}}